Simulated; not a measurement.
{"formula": "Mg3CdTe4", "space_group": "P-43m", "property": "a calculation that gave no result", "of": {"calculation": "a search for hops corrected by DFT", "settings": {"ion": "Te", "by": "vacancy", "directions": 1}}, "method": {"name": "a search for hops corrected by DFT, for the crystal as relaxed in r²SCAN+rVV10", "program": "UPET 0.3.1, and the DFT code"}, "notes": ["The remaining notes are on the crystal's structure and ground state.", "The gap in r²SCAN+rVV10 is typically 20 to 30% too narrow, by our tests.", "With spin–orbit coupling a gap in r²SCAN+rVV10 is usually too narrow, so it needn't be nearer the real one than the gap without."], "structure": {"cell": {"a": 6.458}, "sites": [["Mg", "3c", 0, 0.5, 0.5], ["Cd", "1a", 0, 0, 0], ["Te", "4e", 0.253, 0.253, 0.253]], "relaxed_in": "r²SCAN+rVV10", "starting_structure": "an ordered model of a disordered alloy, made by putting other elements into a structure from the Materials Project or the Crystallography Open Database and relaxing it with the learned potential PET-OMat"}, "ground_state": {"method": "r²SCAN+rVV10", "program": "dft", "energy_above_hull_meV_per_atom": 2, "magnetic_order": "none"}, "notes_on_the_results": {"notes": ["No barrier is given for Te by vacancies, since DFT moves the vacancy's atoms so far from the learned potential's places that it may be another one. The search ran in the learned potential PET-OMat, in a supercell of 64 atoms that repeats every 12.9 Å, with the crystal's lattice held. The vacancy is made by removing Te²⁻, against a uniform background charge. As the potential relaxes it in this supercell, without DFT, the vacancy is on a single site (1 atom of Cd has moved 1.2 Å). Energies are counted from the vacancy's lowest form, and the potential's values, in the same supercell, are in brackets. Those come from structures that the potential relaxed and DFT didn't. The hops calculated in r²SCAN+rVV10 are one of 4.51 Å along ⟨110⟩, with its saddle at 1.07 eV (1.65); one of 4.62 Å along ⟨110⟩, at 1.47 eV (1.94). DFT's steps broke off before they had settled the saddle at 1.47 eV, so that energy is only the last step's, and is no result. The potential's own energies, on structures that it relaxed and DFT didn't, give 1.94 eV in this supercell. Taken as they stand, DFT's give a path in all three directions at 1.47 eV. That figure comes from a run that broke down, so it is no result. Within one search, any second potential only recalculates the energies, with no atom moved, and its figures aren't given here."]}, "run_times": {"this_calculation": ["The learned potential PET-MAD, relaxations and nudged elastic bands for a vacancy's hops (63 atoms, minima and saddles relaxed again with 255 atoms): 83 s on 16 vCPUs (AMD EPYC).", "The learned potential PET-OMat, relaxations and nudged elastic bands for a vacancy's hops (63 atoms, at least 4 paths, minima and saddles relaxed again with 255 atoms): 3.5 min on 16 vCPUs (AMD EPYC).", "The learned potential PET-OMat, finite-difference Hessian to precondition DFT's steps, 3 runs (63 atoms): 32 to 39 s each on 4 vCPUs (AMD EPYC), summing to 1.7 min.", "r²SCAN+rVV10 single point, 33 runs (63 atoms, 1 k-point, charged cell): 12 to 20 s each on 16 vCPUs (AMD EPYC), summing to 8.8 min.", "Together these used 3.8 vCPU-hours."]}}